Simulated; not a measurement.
{"formula": "Ca3Pd3Cu", "space_group": "Cmcm", "property": "Bader charges", "method": {"name": "r²SCAN, with Bader's analysis of the density", "program": "our DFT code", "known_error": "In our tests on over 100 crystals, our DFT code's and VASP's mean charges of an element differed by 0.01 e in the median, and by about 0.3 e at most, in perchlorates, where our DFT code's match a calculation with all the electrons."}, "notes": ["Sites are numbered by element in the order of the structure's list, and are given only where an element's atoms differ by 0.05 e or more.", "A Bader charge is not an oxidation state: in a salt it's usually smaller, and in an alloy it also counts how the atoms share the space.", "Our own script averages the atoms' charges, and gives any maximum of the density on a bond between two like atoms of a non-metal or metalloid to those atoms.", "Electrons between the atoms, as in an electride, count as an atom's unless the density has a maximum there."], "structure": {"cell": {"a": 4.185, "b": 10.375, "c": 13.857}, "sites": [["Ca", "4c", 0, 0.0109, 0.25], ["Ca", "8f", 0, 0.2912, 0.1016], ["Pd", "4c", 0, 0.7206, 0.25], ["Pd", "8f", 0, 0.4226, 0.5861], ["Cu", "4a", 0, 0, 0]], "relaxed_in": "r²SCAN", "starting_structure": "a calculated one from the Alexandria database"}, "values": {"mean_charges_e": {"Ca": 1.35, "Pd": -1.24, "Cu": -0.32}, "charges_of_unlike_sites_e": {"Pd1": -1.48, "Pd2": -1.12}, "mean_basin_volumes_Å3": {"Ca": 14.6, "Pd": 28.9, "Cu": 19.9}}, "ground_state": {"method": "r²SCAN", "program": "our DFT code", "energy_above_hull_meV_per_atom": 11, "magnetic_order": "none"}, "run_times": {"this_property": ["Our DFT code, r²SCAN single point with Bader charges (14 atoms, 288 k-points): 21 s on 16 vCPUs (Intel Xeon)."]}}